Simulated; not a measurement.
{"formula": "Sr4Se3S", "space_group": "R-3m", "property": "point defect", "of": {"defect": "Se vacancy", "site": ["Se", "6c", 0, 0, 0.2486]}, "method": {"name": "DD-RSH-CAM supercell at one k-point, with the atoms held where r²SCAN+rVV10 left them after a search in PBEsol, and corrected for its size", "program": "VASP 6.6.1, with our DFT code for the band gap and the permittivities, and pydefect 0.10.1 for the correction", "known_error": "Seven anion vacancies' levels were 0.2 eV from measured ones on average."}, "notes": ["The remaining notes are on the crystal's structure and ground state.", "The gap in r²SCAN+rVV10 is typically 20 to 30% too narrow, by our tests."], "caution": "Some of these results are doubtful; see the notes after them.", "structure": {"cell": {"a": 4.373, "c": 42.869}, "sites": [["Sr", "6c", 0, 0, 0.127], ["Sr", "6c", 0, 0, 0.3757], ["Se", "3a", 0, 0, 0], ["Se", "6c", 0, 0, 0.2486], ["S", "3b", 0, 0, 0.5]], "relaxed_in": "r²SCAN+rVV10", "starting_structure": "a calculated one from the Materials Project"}, "values": {"host_band_gap_eV": 3.78, "stable_charges": [2, 1, 0], "further_charges_may_be_stable": true, "transition_levels": [{"charges": "+2/+1", "above_valence_band_eV": 1.97, "below_conduction_band_eV": 1.81}, {"charges": "+1/0", "above_valence_band_eV": 3.06, "below_conduction_band_eV": 0.72}]}, "ground_state": {"method": "r²SCAN+rVV10", "program": "our DFT code", "energy_above_hull_meV_per_atom": 4, "magnetic_order": "none"}, "notes_on_the_results": {"notes": ["Charges from +2 to 0 were calculated, in a supercell of 56 atoms whose images lie 11.6 Å apart. There, at one mean-value k-point, away from Γ, VASP relaxed seven defect structures with PBEsol, and then, with r²SCAN+rVV10, the best at each charge that the defect held. A relaxation stops, often at its first step in the second functional, once it is predicted to gain under 4 meV more in the first or 8 meV in the second, and that gain is counted. One that runs out of steps may have up to 50 meV left. The size correction (after Kumagai and Oba) uses a static permittivity of 10.2. Of two sites it is on the one that is lowest at a charge of +2, by 0.01 eV in PBEsol. Its other charges were started only there, and on another site its levels may differ.", "VASP then ran DD-RSH-CAM on three of the defect's structures and on the perfect cell, with the atoms held. Those are the states that were stable in r²SCAN or might become so, and the hybrid hasn't tested any other charge. The valence-band top is the perfect cell's highest level, moved by r²SCAN's step from its k-point to the true top, and the gap of 3.8 eV is DD-RSH-CAM's by our DFT code. DD-RSH-CAM's share of exact exchange falls from 100% at short range to 22% at long range, which is the inverse of the crystal's electronic permittivity, and is half way between at 0.4 Å.", "As the Fermi level rises through the gap, the defect's charge goes from +2 to +1, then 0. (+2/+1) lies 1.97 eV above the valence-band top and 1.81 eV below the conduction-band bottom. (+1/0) lies 3.06 eV above the valence-band top and 0.72 eV below the conduction-band bottom. No negative state was found to be stable in the gap.", "Counting from the valence-band top, the study from r²SCAN+rVV10's energies, in HSE06's gap of 3.1 eV, has (+2/+1) at 1.36 eV; (+1/0) at 2.58 eV. That puts (+2/+1) 1.73 eV and (+1/0) 0.51 eV below HSE06's conduction-band bottom.", "At a charge of +2, its 6 nearest Sr (at first 3.11 Å away) move about 0.2 Å outwards. At a charge of +1, with one unpaired electron and 62% of the atoms' spin on six Sr, its 6 nearest Sr (at first 3.11 Å away) move about 0.1 Å outwards. At a charge of 0, its 6 nearest Sr (at first 3.11 Å away) move about 0.05 Å inwards.", "No run was made at a negative charge, since the search stops where PBEsol shows no level of the defect's own for more electrons, so such a state isn't ruled out."]}, "run_times": {"this_property": ["Our DFT code, r²SCAN DFPT permittivity and Born charges with their ground state (8 atoms, 49 k-points, further k-points of its own for the field's response): 29 s on 4 vCPUs (Intel Xeon 6975P-C).", "Our DFT code, RPA@r²SCAN dielectric matrix at one q-point with its ground state (8 atoms, 4 k-points, 987 empty bands, 150 eV screening cutoff): 20 s on 16 vCPUs (Intel Xeon).", "Our DFT code, DD-RSH-CAM single point (8 atoms, 49 k-points): 60 s on 16 vCPUs (Intel Xeon).", "Our DFT code, DD-RSH-CAM's screened stand-in single point with band energies (8 atoms, 49 k-points, bands at 1 k-point): 51 s on 16 vCPUs (Intel Xeon).", "Our DFT code, r²SCAN single point, 2 runs (8 atoms): 5 s (49 k-points) and 12 s (196 k-points) on 4 vCPUs (AMD EPYC).", "Our DFT code, r²SCAN single point with band energies, 2 runs (8 atoms, 49 k-points): 9 s (bands at 9 k-points) and 11 s (bands at 41 k-points) on 4 vCPUs (AMD EPYC).", "Our DFT code, HSE06 single point with band energies (8 atoms, 49 k-points, bands at 1 k-point): 26 s on 16 vCPUs (AMD EPYC).", "Our DFT code, r²SCAN single point with band energies (8 atoms, 100 k-points, bands at 4 k-points): 16 s on 4 vCPUs (Intel Xeon).", "Our DFT code, r²SCAN DFPT Γ-point phonons, permittivity and Born charges with their ground state (8 atoms, 49 k-points, further k-points of its own for the field's response): 14 s on 16 vCPUs (AMD EPYC).", "pydefect, finite-size charge corrections, 9 runs: 2 to 3 s each on 4 vCPUs, summing to 21 s.", "Its runs, timed or not, include those on the perfect crystal, and the semilocal search for the defect's structures."]}}